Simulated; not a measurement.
{"material": "amorphous SiO₂/largely crystalline HfO₂ with an oxide layer of 75% P and 25% Po", "family": "dipole layers between amorphous silica and largely crystalline hafnia", "design": {"dopant": "P", "codopant": "Po", "share": 25}, "added_cations_1e14_per_cm2": {"P": 5.44, "Po": 1.81}, "method": "Learned potentials made this structure. NEP89 quenched the two films, and PET-MAD relaxed them, and then, with every mass set to 25 u, melted the middle of the stack at 5000 K, held it at 3200 K for 4.5 ps, cooled it to 1400 K in 9 ps and then to 100 K, and relaxed it. r²SCAN at 500 eV (PAW, Γ point, dipole correction) then relaxed it for up to 12 steps, towards 0.12 eV/Å. Atoms tagged 0 stayed where the potentials put them, and those tagged 2 moved as one body. The undoped stacks' and crystalline oxides' values were calculated beforehand in the DFT code, with the same PAW files. A threshold shift is the vacuum step of a blank, which is the same stack with a layer of HfO₂, less this stack's. In trials with P alone, no chain of bonds joined the silica to the hafnia in 3 of 16 cells. The shift of such a cell is that of two separate faces with the oxide between them, and not of a bonded gate stack.", "check_against_measurements": "This method missed its check: for six elements, differences between mean shifts were 0.32 V off, where 0.25 was allowed and predicting no change gives 0.44. That supports a large change's direction, and not its size. The other quantities are unchecked. No measured shift was compared for P. No measured shift was compared for Po.", "limits": "There is no silicon channel, gate metal or fixed charge, and the layer was put at the interface by hand. The potentials have no explicit long-range electrostatics. PET-MAD's energies favour large dipoles more than r²SCAN's do, so it probably exaggerates differences between layers. The slab's free faces can set its gap. The melt's height is fixed by an assumed volume for each oxide, which the added thickness mostly repeats.", "note": "This is one small glass. Its step scatters from glass to glass by 0.6 to 1.2 V, depending on the layer, so only the mean of many is a prediction. A state's shares are as the DFT code divides it among the atoms, and another division would give other shares.", "zero_of_the_shifts": "The blank only adds HfO₂ to HfO₂, which should shift nothing, yet its vacuum step lies 0.26 ± 0.05 V from that of the stack with no layer, for an unknown cause. So the zero of these shifts is unsure by about that much, and those from the blank were mostly more negative than the measured ones.", "threshold_shift_of_all_cells_V": {"mean": -1.216, "standard_error": 0.086, "cells": 121, "mean_from_the_stack_with_no_layer": -0.967}, "r2SCAN": {"vacuum_step_hafnia_less_silica_eV": 0.378, "slab_gap_eV": 2.155, "highest_filled_state_shares": {"O": 0.96, "Si": 0.0, "Hf": 0.04, "P": 0.0, "Po": 0.0}, "lowest_empty_state_shares": {"O": 0.43, "Si": 0.01, "Hf": 0.01, "P": 0.04, "Po": 0.52}, "threshold_shift_V": -1.347, "largest_force_left_eV_per_angstrom": 2.486, "dopants": {"P": {"effective_coordination_number": 3.91, "oxygen_bond_angstrom": 1.535, "share_of_its_oxygens_on_Si": 0.05, "share_of_its_oxygens_on_Hf": 0.64}, "Po": {"effective_coordination_number": 3.97, "oxygen_bond_angstrom": 2.134, "share_of_its_oxygens_on_Si": 0.33, "share_of_its_oxygens_on_Hf": 0.11}}, "Si_O_Si_bridges": 46, "oxygens_on_one_Si": 4, "O_O_bonds": 0}, "structure_from_the_learned_potentials": {"cell_angstrom": [10.5, 10.5, 30.0], "elements": "O O O Si O O Si O O Si Si Si O O Si Si O Si O Si O Si Si Si O O Si O Si O O O Si Si O O Si O O Si O O Si O O O O O O O O O O Si O Si Si O O Si O O O O O O O O Si O O O O Hf Hf O O O O O O O O Hf Hf O O Hf O O O Hf O O O O Hf Hf O O O O Hf O Hf O O O Hf O Hf Hf O O O O O Hf Hf Hf O O O Hf Hf O O Hf O Hf O O O Hf O Hf O O O O Hf O Hf O P P O O Po O O P O O O O O O P P O O O O O O O Po P O O", "tags": "011011110011110001000010000011011101011110111101000011001110011110001010212112212221211212111111112222111222212212111221122122111222221121122211111111111111111111111111111", "positions_angstrom": [[9.99, 1.163, 5.226], [2.966, 2.228, 11.751], [1.807, 3.712, 16.726], [6.334, 0.602, 7.016], [0.289, 8.732, 9.058], [9.61, 6.616, 10.038], [8.886, 4.171, 13.135], [0.291, 8.418, 11.458], [8.33, 4.993, 7.718], [7.31, 4.896, 8.982], [10.246, 2.508, 9.139], [4.294, 8.009, 9.748], [8.563, 9.366, 10.082], [9.871, 4.05, 9.457], [10.016, 8.405, 7.606], [2.273, 7.023, 6.836], [2.165, 5.665, 5.938], [6.696, 7.144, 11.045], [5.89, 4.426, 8.302], [10.462, 2.546, 6.015], [2.137, 4.033, 8.007], [7.879, 7.685, 5.792], [3.915, 3.486, 11.376], [8.198, 4.75, 6.102], [9.816, 9.944, 7.106], [5.176, 10.099, 6.464], [4.969, 8.501, 6.686], [7.59, 0.715, 5.997], [6.961, 2.702, 11.224], [7.019, 6.333, 9.678], [8.616, 7.689, 7.23], [5.411, 2.948, 11.519], [10.308, 5.212, 10.494], [9.329, 8.071, 10.792], [2.608, 6.528, 8.361], [7.485, 3.721, 10.078], [9.007, 10.452, 5.781], [8.091, 5.528, 13.715], [3.654, 4.108, 9.911], [7.943, 0.321, 9.69], [1.526, 0.059, 10.902], [3.49, 7.952, 6.241], [4.292, 6.204, 12.094], [8.06, 7.652, 11.758], [9.155, 1.378, 9.508], [7.076, 1.113, 10.833], [8.546, 9.016, 5.029], [9.856, 4.796, 11.992], [6.987, 0.029, 8.381], [0.841, 7.789, 6.885], [8.214, 6.169, 5.259], [1.482, 3.083, 5.654], [3.907, 6.594, 10.526], [1.528, 1.597, 11.339], [6.249, 7.796, 5.948], [5.566, 3.624, 6.903], [2.533, 5.07, 9.21], [5.924, 6.142, 12.06], [1.088, 2.347, 9.994], [2.477, 4.132, 6.422], [10.492, 2.224, 7.598], [7.825, 3.113, 12.53], [5.626, 8.378, 10.711], [2.867, 8.779, 9.921], [3.718, 4.739, 12.41], [5.664, 2.043, 7.216], [4.088, 3.887, 6.275], [4.992, 8.235, 8.275], [1.301, 9.091, 10.317], [6.736, 4.058, 5.855], [1.407, 5.35, 10.35], [9.41, 3.754, 5.672], [3.554, 0.372, 22.957], [1.087, 8.643, 18.795], [2.141, 5.629, 23.442], [1.924, 10.417, 14.547], [3.831, 1.298, 19.237], [8.762, 2.13, 24.922], [8.764, 9.126, 24.923], [2.398, 5.597, 21.194], [1.026, 0.379, 23.157], [6.277, 3.88, 23.157], [0.704, 9.13, 24.969], [9.06, 6.974, 20.859], [10.058, 0.378, 24.549], [6.058, 5.301, 15.099], [5.775, 5.712, 18.08], [2.142, 9.129, 23.442], [4.902, 3.053, 17.276], [8.763, 5.63, 24.924], [0.608, 6.283, 18.518], [9.143, 2.43, 17.767], [7.44, 3.067, 18.801], [7.544, 8.879, 21.215], [4.872, 5.676, 20.548], [1.492, 0.198, 19.247], [3.692, 7.334, 20.769], [5.699, 1.891, 18.718], [8.805, 7.373, 22.965], [3.512, 9.127, 24.915], [8.806, 0.374, 22.966], [0.703, 2.13, 24.97], [4.869, 4.858, 16.664], [2.527, 9.051, 21.342], [6.709, 4.928, 19.677], [6.278, 0.381, 23.157], [3.552, 3.876, 22.959], [1.024, 3.879, 23.154], [4.805, 7.379, 24.544], [10.238, 5.479, 21.154], [7.394, 9.13, 23.45], [2.14, 2.13, 23.442], [7.418, 5.74, 21.352], [5.951, 2.129, 24.97], [8.4, 6.087, 19.029], [1.563, 9.143, 16.779], [9.569, 8.412, 17.693], [4.805, 0.378, 24.542], [10.058, 3.878, 24.548], [1.881, 2.047, 18.089], [5.512, 3.222, 20.326], [1.027, 7.378, 23.156], [6.279, 7.38, 23.159], [3.752, 3.951, 20.872], [4.805, 3.879, 24.543], [5.952, 5.628, 24.971], [9.188, 4.22, 17.029], [9.505, 6.089, 17.263], [8.053, 6.654, 15.931], [7.392, 2.13, 23.449], [3.51, 2.127, 24.913], [3.512, 5.63, 24.914], [0.705, 5.628, 24.969], [10.058, 7.378, 24.548], [2.404, 2.235, 21.36], [0.915, 4.818, 19.772], [3.554, 7.375, 22.958], [3.833, 7.328, 13.177], [9.635, 3.43, 14.353], [8.803, 3.877, 22.966], [7.393, 5.63, 23.451], [5.952, 9.131, 24.97], [2.87, 0.428, 20.72], [10.311, 8.373, 20.249], [2.447, 10.033, 15.918], [6.592, 9.369, 20.133], [2.858, 0.8, 16.696], [8.881, 0.286, 18.444], [0.835, 2.272, 14.571], [7.841, 1.616, 16.153], [6.303, 0.055, 14.777], [1.804, 4.915, 15.749], [6.434, 0.366, 20.048], [2.664, 3.791, 19.201], [0.269, 1.626, 16.827], [0.624, 5.854, 15.873], [7.302, 8.838, 18.764], [1.807, 4.214, 14.342], [6.934, 0.406, 16.119], [8.485, 9.458, 17.888], [0.493, 1.856, 12.554], [6.61, 7.621, 14.247], [5.94, 0.425, 17.264], [3.786, 9.107, 15.679], [7.857, 9.606, 16.444], [5.238, 8.678, 20.244], [3.142, 5.653, 15.974], [4.933, 8.922, 13.989], [7.201, 6.256, 14.752], [2.77, 7.701, 19.111], [0.186, 2.989, 19.078]]}, "structure_after_r2SCAN": {"cell_angstrom": [10.5, 10.5, 30.0], "elements": "O O O Si O O Si O O Si Si Si O O Si Si O Si O Si O Si Si Si O O Si O Si O O O Si Si O O Si O O Si O O Si O O O O O O O O O O Si O Si Si O O Si O O O O O O O O Si O O O O Hf Hf O O O O O O O O Hf Hf O O Hf O O O Hf O O O O Hf Hf O O O O Hf O Hf O O O Hf O Hf Hf O O O O O Hf Hf Hf O O O Hf Hf O O Hf O Hf O O O Hf O Hf O O O O Hf O Hf O P P O O Po O O P O O O O O O P P O O O O O O O Po P O O", "tags": "011011110011110001000010000011011101011110111101000011001110011110001010212112212221211212111111112222111222212212111221122122111222221121122211111111111111111111111111111", "positions_angstrom": [[9.99, 1.163, 5.226], [2.941, 2.152, 11.748], [2.169, 3.216, 17.116], [6.334, 0.602, 7.016], [0.269, 8.678, 9.062], [9.622, 6.588, 10.134], [8.907, 4.068, 13.111], [0.293, 8.456, 11.465], [8.33, 4.993, 7.718], [7.31, 4.896, 8.982], [10.224, 2.519, 9.141], [4.295, 7.948, 9.749], [8.572, 9.351, 10.082], [9.855, 4.075, 9.417], [10.016, 8.405, 7.606], [2.273, 7.023, 6.836], [2.165, 5.665, 5.938], [6.701, 7.109, 11.058], [5.89, 4.426, 8.302], [10.462, 2.546, 6.015], [2.137, 4.033, 8.007], [7.879, 7.685, 5.792], [3.898, 3.403, 11.37], [8.198, 4.75, 6.102], [9.816, 9.944, 7.106], [5.176, 10.099, 6.464], [4.969, 8.501, 6.686], [7.59, 0.715, 5.997], [6.957, 2.656, 11.207], [7.052, 6.332, 9.676], [8.616, 7.689, 7.23], [5.395, 2.856, 11.485], [10.327, 5.172, 10.508], [9.323, 8.063, 10.826], [2.608, 6.528, 8.361], [7.468, 3.705, 10.077], [9.007, 10.452, 5.781], [8.119, 5.35, 13.736], [3.629, 4.022, 9.904], [7.946, 0.297, 9.682], [1.544, 0.07, 10.725], [3.49, 7.952, 6.241], [4.309, 6.107, 12.077], [8.041, 7.662, 11.784], [9.138, 1.376, 9.48], [7.09, 1.073, 10.826], [8.546, 9.016, 5.029], [9.912, 4.666, 11.99], [6.987, 0.029, 8.381], [0.841, 7.789, 6.885], [8.214, 6.169, 5.259], [1.482, 3.083, 5.654], [3.929, 6.489, 10.483], [1.493, 1.532, 11.372], [6.249, 7.796, 5.948], [5.566, 3.624, 6.903], [2.556, 5.063, 9.224], [5.942, 6.072, 12.042], [0.98, 2.398, 10.134], [2.477, 4.132, 6.422], [10.492, 2.224, 7.598], [7.852, 3.01, 12.502], [5.611, 8.312, 10.712], [2.86, 8.693, 9.975], [3.723, 4.648, 12.404], [5.664, 2.043, 7.216], [4.088, 3.887, 6.275], [4.992, 8.235, 8.275], [1.299, 9.069, 10.293], [6.736, 4.058, 5.855], [1.42, 5.341, 10.354], [9.41, 3.754, 5.672], [3.889, -0.514, 23.095], [1.453, 7.814, 19.027], [2.476, 4.743, 23.58], [2.941, 9.431, 14.788], [4.256, 0.463, 19.387], [9.097, 1.244, 25.06], [9.099, 8.24, 25.061], [2.761, 4.738, 21.331], [1.361, -0.506, 23.295], [6.612, 2.995, 23.295], [1.039, 8.244, 25.107], [9.403, 6.132, 21.005], [10.393, -0.507, 24.687], [6.36, 4.555, 15.376], [6.053, 4.929, 18.251], [2.477, 8.243, 23.58], [5.16, 2.277, 17.432], [9.098, 4.745, 25.062], [0.865, 5.598, 18.624], [9.589, 1.704, 18.015], [7.83, 2.305, 18.904], [7.88, 8.008, 21.274], [5.25, 4.842, 20.76], [1.899, -0.592, 19.373], [4.077, 6.492, 20.924], [6.084, 1.128, 18.844], [9.14, 6.488, 23.103], [3.847, 8.241, 25.053], [9.141, -0.511, 23.104], [1.039, 1.244, 25.108], [5.079, 4.1, 16.874], [2.875, 8.188, 21.436], [7.032, 4.15, 19.805], [6.613, -0.504, 23.295], [3.888, 2.99, 23.097], [1.36, 2.993, 23.292], [5.141, 6.493, 24.682], [10.608, 4.63, 21.179], [7.729, 8.244, 23.588], [2.475, 1.244, 23.58], [7.797, 4.868, 21.485], [6.287, 1.243, 25.108], [8.677, 5.377, 19.143], [2.114, 8.333, 16.983], [9.995, 7.744, 17.826], [5.14, -0.508, 24.68], [10.393, 2.992, 24.686], [2.317, 1.304, 18.252], [5.905, 2.425, 20.442], [1.362, 6.492, 23.294], [6.614, 6.495, 23.297], [4.144, 3.104, 21.058], [5.141, 2.993, 24.681], [6.287, 4.743, 25.109], [9.606, 3.473, 17.194], [9.756, 5.375, 17.38], [8.284, 6.035, 16.109], [7.727, 1.244, 23.587], [3.846, 1.241, 25.051], [3.848, 4.744, 25.052], [1.04, 4.742, 25.107], [10.393, 6.492, 24.686], [2.798, 1.362, 21.499], [1.368, 4.108, 19.817], [3.89, 6.489, 23.096], [3.829, 7.209, 13.148], [9.645, 3.372, 14.366], [9.138, 2.992, 23.104], [7.728, 4.744, 23.589], [6.287, 8.245, 25.108], [3.29, -0.412, 20.856], [10.654, 7.572, 20.438], [3.132, 9.168, 16.288], [6.953, 8.551, 20.192], [3.343, 0.05, 16.909], [9.278, -0.414, 18.559], [0.424, 1.838, 14.759], [8.614, 0.937, 16.086], [6.868, -0.464, 14.781], [2.081, 4.199, 15.962], [6.792, -0.449, 20.146], [3.096, 2.945, 19.384], [0.742, 1.035, 16.916], [0.93, 5.163, 16.01], [7.674, 8.135, 18.781], [1.933, 3.299, 14.65], [7.57, -0.174, 16.066], [8.882, 8.769, 17.956], [0.544, 1.526, 12.667], [6.49, 6.972, 14.657], [6.637, -0.038, 17.259], [4.483, 8.372, 16.09], [8.371, 8.962, 16.476], [5.596, 7.85, 20.269], [3.434, 4.928, 15.907], [5.016, 8.594, 14.147], [7.272, 5.741, 15.009], [3.078, 6.726, 19.29], [0.615, 2.218, 19.266]]}, "run_times": ["melt and quench of 2 cells with the learned potential PET-MAD, 64 runs (171 atoms): 2,550 to 6,141 s each on 4 vCPUs (AMD EPYC, Intel Xeon).", "r²SCAN relaxation, 126 runs (171 atoms): 370 to 3,231 s each on 16 vCPUs (AMD EPYC, Intel Xeon).", "HSE06 single point, 4 runs (171 atoms): 713 to 1,000 s each on 16 vCPUs (AMD EPYC)."]}